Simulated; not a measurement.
{"formula": "Y5AgZn2", "space_group": "I4/mcm", "property": "magnetic ground state among collinear orders", "method": {"name": "r²SCAN", "program": "dft", "known_error": "On metals with no moment on V to Ni or in an f shell in our tests, it told rightly whether a magnet has a net moment or is an antiferromagnet in 4 of 7, gave moments to 7 of 18 that have no magnetic order, and made weak magnets' moments several times too large. Its competing phases and elements may have used any of our builds. Put on one zero, their energies agreed within 0.13 meV per atom in nine of ten, but about one magnetic run in fifty ended in another state."}, "values": {"magnetic_order": "none", "kind_of_order_is_decided_in_this_method": true, "net_moment_μB_per_formula_unit": 0.0}, "structure": {"cell": {"a": 7.381, "c": 15.289}, "sites": [["Y", "4c", 0, 0, 0], ["Y", "16l", 0.1679, 0.6679, 0.1487], ["Ag", "4a", 0, 0, 0.25], ["Zn", "8h", 0.3796, 0.8796, 0]], "relaxed_in": "r²SCAN", "starting_structure": "a calculated one from the Alexandria database"}, "ground_state": {"method": "r²SCAN", "program": "dft", "energy_above_hull_meV_per_atom": 43}, "notes_on_the_results": {"notes": ["No lower state came from starting with parallel or opposed spins."]}}